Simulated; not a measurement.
{"formula": "Pd5Au2In", "space_group": "I4/mmm", "property": "Bader charges", "method": {"name": "r²SCAN, with Bader's analysis of the density", "program": "our DFT code", "known_error": "In our tests on over 100 crystals, our DFT code's and VASP's mean charges of an element differed by 0.01 e in the median, and by about 0.3 e at most, in perchlorates, where our DFT code's match a calculation with all the electrons."}, "notes": ["Sites are numbered by element in the order of the structure's list, and are given only where an element's atoms differ by 0.05 e or more.", "A Bader charge is not an oxidation state: in a salt it's usually smaller, and in an alloy it also counts how the atoms share the space.", "Our own script averages the atoms' charges, and gives any maximum of the density on a bond between two like atoms of a non-metal or metalloid to those atoms.", "Electrons between the atoms, as in an electride, count as an atom's unless the density has a maximum there.", "The values leave out spin–orbit coupling."], "structure": {"cell": {"a": 4.023, "c": 15.865}, "sites": [["Pd", "2a", 0, 0, 0], ["Pd", "8g", 0, 0.5, 0.123], ["Au", "4e", 0, 0, 0.2502], ["In", "2b", 0, 0, 0.5]], "relaxed_in": "r²SCAN", "starting_structure": "a calculated one from the Alexandria database"}, "values": {"mean_charges_e": {"Pd": -0.14, "Au": -0.1, "In": 0.87}, "charges_of_unlike_sites_e": {"Pd1": -0.23, "Pd2": -0.11}, "mean_basin_volumes_Å3": {"Pd": 15.8, "Au": 17.4, "In": 14.4}}, "ground_state": {"method": "r²SCAN", "program": "our DFT code", "energy_above_hull_meV_per_atom": 2, "magnetic_order": "none"}, "run_times": {"this_property": ["Our DFT code, r²SCAN single point with Bader charges (8 atoms, 800 k-points): 23 s on 4 vCPUs (AMD EPYC)."]}}